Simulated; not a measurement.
{"formula": "Ac2NpPuN6", "space_group": "P2_1/c", "property": "relaxed structure and formation energy", "method": {"name": "r²SCAN", "program": "dft", "known_error": "On compounds of Pa to Cm in our tests, with or without rVV10, it missed over 50 measured formation enthalpies by 0.07 to 0.08 eV per atom and 147 volumes by 2.2% on average."}, "notes": ["A learned potential took the relaxation's first steps, and DFT finished it. No distortion of lower symmetry was looked for, except any that an order of spins or orbitals brings, so the crystal may be unstable against one.", "The values with spin–orbit coupling rest on a further run, with no atom moved and the spins started along c. All the others leave it out. With Pa to Cm we haven't tested the coupling's effect on the formation energy against measurement, and it can differ much between functionals and between programs.", "The hull is built from a list of measured and predicted phases of these elements, in the same method. Most of those were relaxed by a learned potential and then loosely by DFT, which in a few left the potential's cell as it was.", "In our tests the cohesive energies of Th to Cm missed by up to 1 eV per atom.", "The density takes Pu's mass number as 244.", "A label such as N1 counts that element's sites, in the structure's order.", "Our list of phases has no other structure of this formula, so none was compared.", "A partly filled 5f shell has several states in r²SCAN, and a calculation can end in one that is up to 0.1 eV per atom above the lowest, with another gap and another ranking of the magnetic orders.", "The moments on neptunium and plutonium are the spins alone, without the orbital moment, which opposes the spin and is usually as large or larger. The real moments on neptunium and plutonium, and their order, may be quite different, or they may vanish.", "Its two gaps alone don't show whether spin–orbit coupling has inverted the bands.", "With spin–orbit coupling a gap in r²SCAN is usually too narrow, unless the bands are inverted, so it needn't be nearer the real one than the gap without.", "r²SCAN can choose the wrong magnetic order, or give one to a crystal that really has none."], "values": {"formation_energy_eV_per_atom": -1.419, "energy_above_hull_meV_per_atom": 2, "cohesive_energy_eV_per_atom": 5.76, "band_gap_eV": 0.67, "gap_is_direct": false, "least_direct_gap_eV": 0.84, "density_g_per_cm3": 10.82, "volume_Å3_per_atom": 15.64, "magnetic_order": "ferrimagnetic", "kind_of_order_is_decided_in_this_method": true, "net_moment_μB_per_formula_unit": 1.0, "formation_energy_with_spin_orbit_eV_per_atom": -1.475, "band_gap_with_spin_orbit_eV": 0.43, "dimensions_of_bonding": 3, "is_polar": false, "nearest_neighbours_Å": {"Pu–N": 1.95, "Np–N": 2.01, "Ac–N": 2.63}, "neighbours": {"Ac": "12 N at 2.63 to 3.56 Å, 4 Pu at 3.56 to 3.83 Å and 4 Np at 3.60 to 3.87 Å [distorted AcN₁₂ cuboctahedron]", "Np": "6 N (2 at 2.01, 2 at 2.12 and 2 at 2.39 Å) and 8 Ac at 3.60 to 3.87 Å [NpN₆ octahedron, uneven bonds]", "Pu": "6 N (2 at 1.95, 2 at 2.22 and 2 at 2.36 Å, the nearest two 180° apart) and 8 Ac at 3.56 to 3.83 Å [PuN₆ octahedron, uneven bonds]", "N1": "1 Np at 2.01 Å, 1 Pu at 2.36 Å and 4 Ac (2 at 2.63 to 2.83 and 2 at 3.31 to 3.41 Å)", "N2": "1 Pu at 1.95 Å, 1 Np at 2.39 Å and 3 Ac (1 at 2.73, 1 at 2.87 and 1 at 3.13 Å)", "N3": "1 Np at 2.12 Å, 1 Pu at 2.22 Å and 3 Ac (1 at 2.70, 1 at 2.92 and 1 at 2.97 Å)"}, "lowest_mixture_of_other_formulas": [{"formula": "AcNpN3", "space_group": "R-3c", "share_of_atoms": 0.5, "formation_energy_eV_per_atom": -1.541, "structure_is_by_analogy": true}, {"formula": "AcPuN3", "space_group": "C2/m", "share_of_atoms": 0.5, "formation_energy_eV_per_atom": -1.302, "structure_is_from": "Alexandria"}], "energy_above_that_mixture_meV_per_atom": 2}, "structure": {"cell": {"a": 6.015, "b": 6.069, "c": 10.376, "beta": 124.33}, "sites": [["Ac", "4e", 0.2584, 0.0275, 0.7539], ["Np", "2a", 0, 0, 0], ["Pu", "2d", 0.5, 0, 0.5], ["N", "4e", 0.1615, 0.0125, 0.2304], ["N", "4e", 0.2873, 0.7002, 0.0369], ["N", "4e", 0.3082, 0.2141, 0.0342]], "relaxed_in": "r²SCAN", "before_relaxation": {"source": "a calculated one from the Alexandria database", "space_group": "P2_1/c", "cell": {"a": 6.057, "b": 6.054, "c": 10.412, "beta": 124.74}, "sites": [["Ac", "4e", 0.2577, 0.0252, 0.7521], ["Np", "2a", 0, 0, 0], ["Pu", "2d", 0.5, 0, 0.5], ["N", "4e", 0.1623, 0.0124, 0.2334], ["N", "4e", 0.2833, 0.7094, 0.0389], ["N", "4e", 0.3053, 0.2183, 0.0368]]}}, "notes_on_the_results": {"notes": ["Through its 12 N, Ac shares faces with 6 Ac, 4 Np and 4 Pu, and corners with 12 Ac. Through its 6 N, Np shares faces with 8 Ac, and corners with 6 Pu. Through its 6 N, Pu shares faces with 8 Ac, and corners with 6 Np.", "The formation energy is relative to fcc Ac, α-Np, distorted δ-Pu (not its usual form, antiferromagnetic in r²SCAN, unlike the real metal) and N₂ molecules.", "Actinium, neptunium and plutonium have no stable isotopes, so this crystal is radioactive.", "The band gap is indirect, from a point near k = (0, 0.22, 0) to the zone-boundary point k = (0.5, 0, 0). Both edges of the gap belong to the majority spin. The least direct gap within one spin lies at Γ. r²SCAN puts the filled 5f levels of neptunium and plutonium too high and the empty ones too low, so the real gap may be much wider than r²SCAN's. Here k is in the reciprocal axes of the conventional cell."]}, "run_times": {"relaxation_and_ground_state": ["The learned potential PET-OMat, first guess at the structure, which DFT may not use (20 atoms): 13 s on 4 vCPUs (AMD EPYC).", "r²SCAN single point, 5 runs (20 atoms): from 62 s (36 k-points, light settings) to 4.1 min (32 k-points, spin-polarised, light settings) on 4 vCPUs (Intel Xeon), summing to 14 min.", "r²SCAN single point, 41 runs (spin-polarised): from 22 s (40 atoms, 16 k-points, light settings) to 9.8 min (40 atoms, 60 k-points) on 16 vCPUs, summing to 90 min.", "r²SCAN relaxation, 3 runs (spin-polarised): from 7.3 min (20 atoms, 75 k-points, 11 steps) to 13 min (40 atoms, 32 k-points, 15 steps) on 16 vCPUs, summing to 34 min.", "r²SCAN single point with band energies, 4 runs (20 atoms, spin-polarised): from 23 s (36 k-points, bands at 21 k-points) to 2.8 min (120 k-points, bands at 8 k-points) on 16 vCPUs, summing to 6.0 min.", "r²SCAN+SOC single point with band energies, 2 runs (20 atoms, 36 k-points): 7.0 min (bands at 21 k-points) and 27 min (with a search for the band edges over many further k-points) on 16 vCPUs (Intel Xeon).", "Together these used 45 vCPU-hours."]}}